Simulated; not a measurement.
{"property": "migration barrier, by several methods", "host": "BAs", "host_structure": "zinc-blende", "defect": "interstitial Cu", "charge": 1, "unpaired_electrons": 0, "definition": "The highest point of the lowest path that was found on which the guest can travel without end in at least one direction, counted from the defect's lowest form (a form is a relaxed local minimum), at a fixed charge and spin. As for diffusion in equilibrium, the path needn't pass through that form, though a guest that starts there has to get out of it first. The guest may take a host atom's site while that atom stays beside it (within 3.3 Å for the lowest form, unless the path has a lower one, and about 4.7 Å on the way, or 0.3 Å more in the larger cell). It leaves out the energy to form the defect, and any trapping at others. That path is r²SCAN's, for travel in all three dimensions. A rough first look in r²SCAN tried the charges +2, +1 and 0, and set aside +2 and 0, for which it had no lowest form that held its carriers. This one was taken as the only one left. It needn't be the stable one at a given Fermi level.", "in_every_method": "The structures are r²SCAN's, in fixed supercells on the host's r²SCAN lattice, and the other methods' values are at those. A method shares the doubts of those that it builds on. There is no zero-point, thermal or spin–orbit term, and the two functionals have no added dispersion term. The values are for supercells with no spin polarisation, and a state with opposite moments on two parts of the defect can be lower. A charged cell has a uniform background, and no correction, which would nearly cancel in a barrier.", "check_against_measurements": "Only the two functionals were set against measurements of anything like this defect. The search can miss a lower form or path, which no later method would mend, and a measured barrier can include trapping or be along a harder direction.", "methods": [{"method": "r²SCAN", "program": "dft", "how": "Plane-wave PAW DFT, on the host's r²SCAN lattice, with the supercell fixed and all atoms free. Forms were relaxed from many starts and joined by climbing-image elastic bands, in r²SCAN at 420 eV, in 64 sites with 2×2×2 k-points. The search then went on from its low forms and hops in 216 sites with one mean-value k-point. In all it took 36 relaxations and 11 bands in r²SCAN. r²SCAN's barrier is from single points on the deciding structures, at 520 eV with 2×2×2 k-points. Those runs were made earlier, and aren't among the times below.", "known_error": "It missed 10 loosely measured barriers of interstitials, most in nitrides, by 0.43 eV on average (at worst 1.15 too low).", "barrier_eV": 1.16}, {"method": "HSE06", "program": "dft", "how": "r²SCAN's value, plus the change from r²SCAN to HSE06 in self-consistent single points, in 64 sites at 520 eV with 2×2×2 k-points.", "known_error": "With its own structures it did about as well as r²SCAN on those.", "barrier_eV": 1.19}, {"method": "RPA+ on r²SCAN's orbitals", "program": "dft", "how": "r²SCAN's value, plus the change from r²SCAN to exact exchange with random-phase correlation and a local short-range correction, evaluated once on r²SCAN's orbitals. That is for the whole cell of 64 sites at 500 eV, without the cores' correlation, at the one k-point (½, ½, 0).", "known_error": "It wasn't checked on this sort of defect, and was no nearer than r²SCAN to other guests' measured barriers. Another k-point moved its change by up to 0.24 eV in a test with a small gap, and by 0.03 or less in four others.", "barrier_eV": 1.12, "each_run_with_its_scf": ["13.8 minutes on 32 vCPUs, with 18 GiB", "12.5 minutes on 32 vCPUs, with 18 GiB"]}, {"method": "RPA+ on HSE06's orbitals", "program": "dft", "how": "HSE06's value, plus the change from HSE06 to exact exchange with random-phase correlation and a local short-range correction, evaluated once on HSE06's orbitals. That is for the whole cell of 64 sites at 500 eV, without the cores' correlation, at the one k-point (½, ½, 0).", "known_error": "It wasn't checked on this sort of defect, and was no nearer than r²SCAN to other guests' measured barriers. Other k-points moved its change by up to 0.05 eV in five hops in Si and Ge.", "barrier_eV": 1.12, "each_run_with_its_scf": ["15.2 minutes on 32 vCPUs, with 22 GiB", "11.0 minutes on 32 vCPUs, with 21 GiB"]}, {"method": "CCSD(T) embedded in RPA+", "program": "dft", "how": "The value in RPA+ on HSE06's orbitals, plus the change when coupled cluster with singles, doubles and perturbative triples replaces it for 90 electrons on and around 1 Cu, 4 B and 4 As, in the same cell and at the same k-point. It keeps about 8 to 11 virtual natural orbitals for each occupied one, with an MP2 correction for more. The rest of the crystal stays in RPA+.", "known_error": "It wasn't checked on this sort of defect, and was no nearer than r²SCAN to other guests' measured barriers. A larger region or more virtual orbitals moved it by up to 0.03 eV in five simple closed-shell hops.", "doubts": ["Some of these results are doubtful; see the notes after them."], "barrier_eV": 0.98, "each_run_with_its_scf_and_rpa": ["53.5 minutes on 60 vCPUs, with 58 GiB", "97.6 minutes on 60 vCPUs, with 57 GiB"], "notes_on_the_results": {"doubts": ["The region's orbitals weren't clearly set apart from the rest in both structures, so the two regions may not be alike."]}}], "warnings_in_those_runs": {"correlation_precision": "With these settings, the correlated method runs partly below double precision."}, "structures": {"about": "r²SCAN's places in the smaller cell, in Å, of the atoms near the change, at the minimum and then at the saddle, where like atoms are paired by nearness. The saddle needn't lie beside the minimum, so the arrows needn't show a single hop, and an atom's periodic image may be nearer to the guest than the place that is shown. A star marks CCSD(T)'s region.", "unit_cell_ang": [[4.784, 0.0, 0.0], [0.0, 4.784, 0.0], [0.0, 0.0, 4.784]], "supercell_ang": [[0.0, 0.0, 9.568], [9.568, 0.0, 0.0], [0.0, 9.568, 0.0]], "atoms": ["Cu* 0.00 0.00 0.00 → 1.01 -1.01 1.01", "B* 1.23 1.23 1.23 → 1.21 1.23 1.21", "B* -1.23 -1.23 1.23 → -1.23 -1.21 1.21", "B* 1.23 -1.23 -1.24 → 1.21 -1.21 -1.23", "B* -1.23 1.23 -1.23 → -1.19 1.19 -1.19", "As* 0.00 -2.48 0.00 → -0.09 -2.55 -0.10", "As* 0.00 0.00 2.48 → -0.09 0.09 2.55", "As* 2.48 0.00 0.00 → 2.55 0.09 -0.10", "As* 2.39 -2.39 2.39 → 2.41 -2.41 2.41", "As 0.00 0.00 -2.48 → 0.00 0.00 -2.39", "As 0.00 2.48 0.00 → 0.00 2.39 0.00", "As -2.48 0.00 0.00 → -2.39 0.00 0.00", "B 1.21 -3.61 1.21 → 1.18 -3.64 1.18", "B 1.21 -1.21 3.61 → 1.18 -1.18 3.63", "B 3.61 -1.21 1.21 → 3.63 -1.18 1.18"]}, "run_times": ["r²SCAN single point, in the DFT code, 2 runs (65 atoms): 17 to 19 s each on 16 vCPUs (AMD EPYC).", "HSE06 single point, in the DFT code, 2 runs (65 atoms): 84 to 91 s each on 16 vCPUs (AMD EPYC).", "RPA+ single point on r²SCAN's orbitals, in the DFT code, 2 runs (65 atoms): 752 to 830 s each on 32 vCPUs (AMD EPYC).", "RPA+ single point on HSE06's orbitals, in the DFT code, 2 runs (65 atoms): 660 to 912 s each on 32 vCPUs (AMD EPYC).", "CCSD(T) within RPA+ single point on HSE06's orbitals, in the DFT code, 2 runs (65 atoms): 3,210 to 5,856 s each on 60 vCPUs (AMD EPYC, Intel Xeon)."]}